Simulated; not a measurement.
{"formula": "YFe4Al", "space_group": "F-43m", "property": "optical response and colour of a metal", "method": {"name": "r²SCAN", "program": "dft", "known_error": "In our tests on 21 metals, its reflectance near 633 nm missed the measured one by 4 percentage points in the median, but by 19 to 28 in copper, TiN and AuAl₂, and in an earlier test by 38 in VN."}, "notes": ["The spectrum is that of independent particles, without local fields or spin–orbit coupling. The free electrons' damping isn't calculated, but taken as 0.1 eV. The transitions between bands are smeared by 0.1 eV, and their lifetimes, which would smooth peaks and dips, are left out.", "A reflectance is a flat surface's at normal incidence, and the colour is that of its mirror reflection in daylight. They and ε are means over polarisations. The film is free-standing and has that mean ε, and the sunlight is AM1.5G. The sphere is far smaller than the wavelength, and a value for a range is a mean over photon energy.", "These are the figures of the magnetic order that is given, and can change much with that order. The plasma energy and colour can be far off if the moments are false.", "The lowest plasmon is taken as the first energy at which ε₁ rises through zero with an ε₂ under 2, or under 5 if that zero is sharp. The strongest peak of energy loss can lie far higher. Over 8 eV ε₁ often grazes zero, so the plasmon can be many eV wide, and another zero could have counted. Its energy hasn't been tested against measurement.", "The remaining notes are on the crystal's structure and ground state.", "r²SCAN puts the magnetic metals Cr, Fe and Co too low in energy beside many of their compounds, so one that has been made can seem unstable, most of all where that element is among its competing phases.", "r²SCAN can give a metal moments that are too large, or that the real one lacks, and can choose the wrong order."], "structure": {"cell": {"a": 7.114}, "sites": [["Y", "4a", 0, 0, 0], ["Fe", "16e", 0.6248, 0.6248, 0.6248], ["Al", "4c", 0.25, 0.25, 0.25]], "relaxed_in": "r²SCAN", "starting_structure": "a calculated one from the Alexandria database"}, "values": {"unscreened_plasma_energy_of_free_electrons_eV": 3.39, "lowest_plasmon_eV": 15.3, "interband_onset_eV": null, "reflectance_percent": {"450 nm": 51, "550 nm": 56, "633 nm": 54, "650 nm": 53}, "permittivity_at_633_nm": {"ε1": -0.84, "ε2": 19}, "interband_ε2": {"0.5 eV": 123, "0.75 eV": 92, "1 eV": 34, "1.25 eV": 22, "1.5 eV": 21, "2 eV": 19, "3 eV": 12, "5 eV": 9.2}, "plasmonic_quality_−ε1/ε2_at_633_nm": 0.04, "colour_CIELAB": {"L*": 79, "a*": -2, "b*": 5, "C*": 5}, "sunlight_absorbed_by_an_opaque_piece_percent": 39, "daylight_through_a_10_nm_film_percent": 25, "absorption_of_a_small_sphere_in_water_um2_per_um3": {"400 to 700 nm": 17, "700 to 1350 nm": 5.8}, "mean_interband_ε2_from_800_to_2500_nm": 53}, "ground_state": {"method": "r²SCAN", "program": "dft", "energy_above_hull_meV_per_atom": 137, "magnetic_order": "ferromagnetic"}, "notes_on_the_results": {"notes": ["The mean ε₁ first rises through zero at 0.31 eV, but with an ε₂ of 134 that is too damped to count as a plasmon. The lowest zero that is sharp, or has little loss, is the plasmon at 15.30 eV.", "Up to 8 eV, the mean ε₂ of the transitions between bands has a local peak of 123 at 0.5 eV. It is already over 1 at 0.3 eV, the lowest energy that is looked at, so no onset is given. A clear window, in which it stays under 1 just above the plasmon, is looked for only where the plasmon lies under 5 eV.", "The absorption of a small sphere of it in water has no strong, clear peak between 0.5 and 5 eV, but rises to 57 μm² per μm³ by 5 eV. The sphere's plasmon needs ε₁ near −3.5 and a small ε₂."]}, "run_times": {"this_property": ["r²SCAN single point with independent-particle optics (6 atoms, 1,024 k-points, 97 bands, k·p interpolation between the k-points, spin-polarised): 72 s on 4 vCPUs (AMD EPYC)."]}}